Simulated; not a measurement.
{"formula": "BeSnP2", "space_group": "I-42d", "property": "point defect", "of": {"defect": "Al on Be's site"}, "method": {"name": "r²SCAN supercell at one k-point, searched from several starting structures in PBEsol, corrected for its size, and set against HSE06's band edges", "program": "VASP 6.6.1, with our DFT code for the band edges and the permittivity, and pydefect 0.10.1 for the correction", "known_error": "Twenty donors' levels were 0.15 eV from measured ones on average, but the seven deeper than 0.1 eV were 0.4 off and the worst 1.4; formation energies were 0.5 eV off for Schottky and Frenkel pairs, nearly all in halides, and a like calculation of neutral oxygen vacancies was 0.8 eV off."}, "notes": ["Charges from +1 to −1 were calculated, in a supercell of 48 atoms whose images lie 10.1 Å apart. There, at one mean-value k-point, away from Γ, VASP relaxed eight defect structures with PBEsol, and then, with r²SCAN, the best at each charge that the defect held. A relaxation stops, often at its first step in the second functional, once it is predicted to gain under 4 meV more in the first or 8 meV in the second, and that gain is counted. One that runs out of steps may have up to 50 meV left. The size correction (after Kumagai and Oba) uses a static permittivity of 11.7 to 11.8 by axis.", "Only the nearest neighbours are listed, so longer bonds may be left out.", "The remaining notes are on the crystal's structure and ground state.", "The gap in r²SCAN is typically 20 to 30% too narrow, by our tests."], "caution": "Some of these results are doubtful; see the notes after them.", "values": {"host_band_gap_eV": 1.64, "stable_charges": [1, 0], "transition_levels": [{"charges": "+1/0", "above_valence_band_eV": 1.61, "below_conduction_band_eV": 0.03, "kind": "shallow donor"}], "formation_energy_with_fermi_level_at_valence_band_top_eV": {"+1": -0.59, "0": 1.01}, "formation_energy_with_fermi_level_in_mid_gap_eV": 0.23, "growth_for_these_energies": {"favours_the_defect": "most", "chemical_potentials_from_elements_at_0_K_eV": {"Al": -1.39, "Be": -0.99}, "in_equilibrium_with": ["elemental Sn", "solid BeP₂ from the Materials Project", "solid AlP from the Materials Project", "solid SnP from our own calculations"]}}, "structure": {"cell": {"a": 5.408, "c": 10.874}, "sites": [["Be", "4a", 0, 0, 0], ["Sn", "4b", 0, 0, 0.5], ["P", "8d", 0.1986, 0.25, 0.125]], "relaxed_in": "r²SCAN", "starting_structure": "a calculated one from the Materials Project"}, "ground_state": {"method": "r²SCAN", "program": "our DFT code", "energy_above_hull_meV_per_atom": 5, "magnetic_order": "none"}, "notes_on_the_results": {"notes": ["Aligned by the mean electrostatic potential, HSE06's valence-band top lies 0.28 eV below r²SCAN's, and its conduction-band bottom 0.14 eV above r²SCAN's, whose gap is 1.21 eV with the supercell's settings. These values leave out spin–orbit coupling, which narrows the ground state's gap by 0.03 eV. Unless it is said below, a deep level stays put while those edges move, so its depth changes by that edge's shift.", "The level (+1/0) is shallow: no deeper state of its electron was found by a search that began in PBEsol, and a hydrogen-like model with a calculated band mass of 0.35 free-electron masses binds it by roughly 0.035 eV.", "At a charge of +1, it has 4 P at 2.34 Å, where Be had 4 P at 2.20 Å.", "These energies put the crystal 5 meV per atom above its competing phases of other formulas, which is within the functional's error, so it is taken as level with them, which narrows the chemical potentials' range or fixes them.", "At a charge of −1 the extra electrons spread widely from each of the search's usual starting structures that settled in PBEsol, whose conduction band lies too low. So three distorted starting structures were relaxed again at a k-point where that band lies 0.67 eV higher. None gave a settled structure with those electrons localised in the gap. A DX centre isn't ruled out.", "With the Fermi level less than 0.59 eV above the valence-band top its energy is below zero, so it would form until it had pushed the Fermi level back."]}, "run_times": {"this_property": ["Our DFT code, r²SCAN single point (8 atoms, 75 k-points): 6 s on 4 vCPUs (Intel Xeon Platinum 8488C).", "Our DFT code, HSE06 single point with band energies (8 atoms, 5×5×5 k-mesh, bands at 3 k-points): 62 s on 16 vCPUs (AMD EPYC).", "Our DFT code, r²SCAN single point with band energies (8 atoms, 147 k-points, bands at 4 k-points): 7 s on 4 vCPUs (AMD EPYC).", "Our DFT code, r²SCAN DFPT Γ-point phonons, permittivity and Born charges with their ground state (8 atoms, 147 k-points, 8×8×8 k-mesh for the density and further k-points of its own for the field's response): 29 s on 16 vCPUs (AMD EPYC).", "pydefect, finite-size charge corrections, 7 runs: 2 s each on 4 vCPUs, summing to 14 s.", "Its runs, timed or not, include those on the perfect crystal, and any on an element, but not those behind its hull of competing phases."]}}